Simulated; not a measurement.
{"formula": "Y5Pt3", "space_group": "P6_3/mcm", "property": "electric field gradients and quadrupole couplings", "method": {"name": "r²SCAN", "program": "dft", "known_error": "These runs use's own PAW data, which differ from the ground state's."}, "notes": ["The gradients are for atoms at rest. Vzz is the tensor's principal value of largest size. A site's number counts its element's sites in the structure's order.", "Spin–orbit coupling is left out, which can move the gradients at and beside Pt. In our tests it moved some heavy elements' by next to nothing, and Bi's in Bi₂Se₃ by over half.", "We haven't compared a gradient at Pt with measurement, so the known error doesn't cover it.", "The remaining notes are on the crystal's structure and ground state.", "A real form can lie above another if it is made at high pressure or temperature. DFT can also misrank two forms, as r²SCAN puts rutile above anatase, and hcp Co above bcc."], "caution": "Some of these results are doubtful; see the notes after them.", "values": {"sites": {"Y1": {"Vzz_1e21_V_per_m2": 7.51, "asymmetry": 0.0}, "Y2": {"Vzz_1e21_V_per_m2": -3.76, "asymmetry": 0.35}, "Pt": {"Vzz_1e21_V_per_m2": 9.34, "asymmetry": 0.24, "Vzz_axis": "at right angles to c (towards a neighbouring Y)"}}}, "structure": {"cell": {"a": 8.445, "c": 6.193}, "sites": [["Y", "4d", "1/3", "2/3", 0], ["Y", "6g", 0.248, 0, 0.25], ["Pt", "6g", 0.6055, 0, 0.25]], "relaxed_in": "r²SCAN", "starting_structure": "a calculated one from the Materials Project"}, "ground_state": {"method": "r²SCAN", "program": "dft", "energy_above_hull_meV_per_atom": 41, "magnetic_order": "none"}, "notes_on_the_results": {"notes": ["By Löwdin's projections in the DFT code, Pt's d orbitals hold 9.03 electrons, and dxy + dx²−y² − (dxz + dyz)/2 − dz² is +0.01, with z along the axis of Vzz. These counts move charge from anions to cations, so they compare only between sites with like neighbours, and to about 0.03 electron. A positive imbalance makes Vzz more positive, but uneven p orbitals, which aren't counted, often outweigh it.", "The gradient at Pt is what is left of large parts that cancel.", "At Y1 and Y2, a coarser mesh of k-points may change the gradient by up to a quarter, or by 0.04 × 10²¹ V/m² where it is small.", "The remaining notes are on the crystal's structure and ground state.", "The crystal lies 41 meV per atom above another structure of this formula, one from Alexandria in space group P4/ncc."]}, "run_times": {"this_property": ["r²SCAN single point with electric field gradients (16 atoms, 704 k-points): 65 s on 4 vCPUs (Intel Xeon).", "r²SCAN single point with electric field gradients on a coarser k-mesh as a check (16 atoms, 288 k-points): 90 s on 4 vCPUs (Intel Xeon).", "r²SCAN single point (16 atoms, 288 k-points): 44 s on 4 vCPUs (AMD EPYC).", "Together these used 13 vCPU-minutes."]}}